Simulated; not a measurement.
{"property": "capture of carriers at a defect's level", "host": "β-Ga₂O₃", "formula": "Ga2O3", "space_group": "C2/m", "defect": "Zn on a site of Ga next to Zr on a site of Ga", "symbol": "Zn_Ga–Zr_Ga", "level": "(+1/0)", "lies_on": "site 1 of Ga's 2 kinds (4 O at a mean 1.84 Å in the crystal) and site 2 of Ga's 2 kinds (6 O at a mean 2.00 Å in the crystal)", "series": ["Capture at the levels of Zn_Ga–Zr_Ga in β-Ga₂O₃", "Capture at the (+1/0) level of Zn_Ga in β-Ga₂O₃, alone and with a neighbouring defect", "Capture at the (+1/0) level of Zr_Ga in β-Ga₂O₃, alone and with a neighbouring defect"], "method": "Every value is calculated by DFT, and not measured, in our plane-wave PAW DFT code. Each is under its method's name: the screened hybrid HSE06; DD-r²SCAN, which is r²SCAN with a share of 1/ε∞ = 0.265 of unscreened exact exchange; the middle-range hybrid HISS; or plain r²SCAN, whose gap is too narrow. The cell has 170 sites, on r²SCAN's lattice, with one mean-value k-point and smooth cutoffs centred on 510 eV (HSE06 and HISS) and 540 eV (DD-r²SCAN and r²SCAN). Each charge's start came from a search of many sites, shapes and spins in r²SCAN and HSE06, on an earlier build. HSE06 relaxed those starts. To find two states that a downhill path joins, one charge's structure is then given the other charge and relaxed. Each method relaxed both states at those spins, and followed each along the line through the minima, with closed shells kept unpolarised. Lower electronic states were searched for at both minima's structures, and not at the other points. The points take a looser SCF tolerance than the default, which moved a test's energy by under 0.2 meV. Where the carrier leaves its orbital on the defect, the difference of the two curves is extended as a straight line. Levels have Kumagai and Oba's correction (Phys. Rev. B 89, 195205), and count from that method's own band edges. The ions beyond the cell are added, as a second vibration that a point charge displaces, to the relaxation energies, Huang–Rhys factors, light, barriers and cross-sections. Cross-sections follow Alkauskas, Yan and Van de Walle (Phys. Rev. B 90, 075202), on each method's anharmonic curves. All take HSE06's electron–phonon coupling with the bands within 26 meV of the edge, uncorrected for the cell's charge, and a point charge's Sommerfeld factor at HSE06's harmonic mean mass. That analysis is by our own code. There is no spin–orbit coupling, dispersion term, vibrational entropy or narrowing of the gap by vibrations.", "lab_check": {"result": "This kind missed most of the marks that were set before it was compared with measurements. Only its levels passed. The figures are HSE06's, mostly for Si, Ge and GaN, and no gate oxide or silicon nitride was checked.", "levels": "Passed in HSE06 and DD-r²SCAN, and missed in the other two. 55 of 57 were found, and missed by 0.13 eV on average (10% of the gap), and by up to 0.67. DD-r²SCAN's missed by 0.13, HISS's by 0.18 and r²SCAN's by 0.28. Differences within a host missed by 0.14 eV, which is 90% of their mean size, though those over 0.2 eV had the right sign in 93% of pairs. The only three in oxides (Ga₂O₃ and ZnO) were all about 0.4 eV too shallow (34 to 71% of their depth). HSE06's gaps of GaN and AlN are 8% too narrow, and the other hybrids' 5 to 16% too wide. Oxides' gaps may be further off.", "relaxation_energies": "Missed. 20 were too large by 0.17 eV on average (53% of the measured mean), as an offset and not a factor, and the other hybrids' were larger still. In GaN about 0.07 eV of that comes from how the measured ones are defined. Changes within a host were good to 28%, and those over 0.1 eV had the right sign in 96% of pairs. Ten phonon energies were 37% too low, largely as they leave out the ions beyond the cell.", "light": "Missed. All 16 energies were too low, by 0.45 eV on average (17%; DD-r²SCAN's missed by 12% and HISS's by 11%) and by up to 1.3 in ZnO, though changes over 0.2 eV within a host all had the right sign. Ten widths in GaN were within 11% on average, but their order was unreliable.", "cross_sections": "Missed badly. 30 of 44 got a value. The 16 that release under three times their relaxation energy were off by a median factor of 10, and by up to 10⁵. The other 14 were off by a median factor of about 6,000, and by up to 10¹⁰ or more, nearly all too low, as were all 7 at attractive centres.", "barriers": "Missed. The cross-sections' own had a value for only 11, which missed by 0.02 eV on average, or as much as their size. Of the 16 classical barriers on the curves, 8 were under 0.1 eV, and the rest were 0.12 to 2.3 eV. So a high barrier or a small cross-section here doesn't show that the real capture is slow."}, "known_error": "A random sample, of 69 levels of 25 defects, was repeated in HSE06 in a cell about twice as large, at one k-point. In gaps over 2 eV the levels moved by 0.3% of the gap on average, the relaxation energies by 1.5% of their mean and the barriers by 5% of theirs. In narrower gaps those were 1.3%, 7% and 27%, the last mostly in a few cases. Cross-sections typically moved under twofold, but at worst by over 10⁵ (in Ge). By the later, fuller set of those repeats, about one in nine distances between the minima, and one in seven Huang–Rhys factors, moved by 10% or more. Searching 26 crossings in all coordinates changed their barriers by about 20% of their mean, and lowered 5 by over 0.1 eV. In a small cell, VASP's HSE06 repeated 172 sums of the two relaxation energies to 0.3% of their mean in the wider gaps, and to 0.5% in the narrower. In one more it ended in another electronic state, and was 55% higher. A barrier that rests on an extended curve is rough. Searching 61 defects again, with three times the random moves, found a lower state at 7 of their 183 stable charges (4%).", "definitions": "Q is the mass-weighted distance along the straight line from the higher charge's minimum (x = 0) to the lower's (x = 1). A charge's relaxation energy is its energy at the other's structure above its own minimum. Its phonon energy is from the cell's curvature along Q about that minimum, and its Huang–Rhys factor counts the phonons in its relaxation. A barrier on the curves is the least classical energy at which the two states meet, with the carrier at its band's edge. Tunnelling or a crossing off the line can make a real activation energy far lower, and a repulsive centre's field adds to it. Marcus's is (released − λ)²/4λ, for the mean relaxation energy λ, where the two are within twofold. A capture is inverted if it releases more than the final charge's relaxation energy. Light's energies are vertical ones, between the level and that band's edge. They're given where they lie in the gap and both charges keep the carrier on the defect, and don't show that it glows. A width is at half height, for a Gaussian. It takes one vibration along the line for all those in the cell, and so is narrower than they would give wherever soft and stiff ones both take part. A cross-section is for direct capture by many phonons alone, into one final structure, and is the coefficient over √(3kT/m), with the density-of-states mass. It leaves out capture through excited or hydrogen-like states, other vibrations, Auger capture and light, so a real one can be far larger. The carrier is taken to be in its band, though many oxides trap holes by themselves. A host's atom between the sites, with an empty site beside it, has sometimes just swung aside by about 1 Å, with its bonds whole. A small v is a vacancy.", "notes_with_values_in_HSE06_unless_they_name_another_method": ["In this host HSE06 traps a hole with no defect, about 0.24 eV from its band's edge. So a defect binds one only by as much as its level is deeper than that.", "Some of these results are doubtful; see the notes after them."], "band_gap_eV": {"HSE06": 4.21, "DD-r²SCAN": 5.54, "HISS": 5.39, "r²SCAN": 3.02}, "level_above_valence_band_eV": {"HSE06": 0.65, "DD-r²SCAN": 1.39, "HISS": 1.19, "r²SCAN": 0.01}, "distance_between_the_minima_u½Å": {"HSE06": 2.42, "DD-r²SCAN": 2.6, "HISS": 2.68, "r²SCAN": 1.78}, "longest_move_of_an_atom_Å": {"HSE06": 0.25, "DD-r²SCAN": 0.2, "HISS": 0.19, "r²SCAN": 0.17}, "part_of_each_relaxation_energy_from_ions_beyond_the_cell_eV": 0.3, "states": [{"charge": 1, "net_spin_μB": 1, "structure_in_HSE06": "One Zn lies on a 4-fold site of Ga, with 4 O at 1.90 to 1.98 Å. One Zr lies on a 6-fold site of Ga, with 6 O at 1.97 to 2.21 Å. Those two atoms are 3.27 Å apart.", "relaxation_is_a_rough_one_from_an_extended_curve_in": "HSE06 and r²SCAN", "relaxation_energy_eV": {"HSE06": 1.0, "DD-r²SCAN": 1.19, "HISS": 1.27, "r²SCAN": 0.7}, "phonon_energy_meV": {"HSE06": 35, "DD-r²SCAN": 34, "HISS": 33, "r²SCAN": 25}, "Huang_Rhys_factor": {"HSE06": 24.0, "DD-r²SCAN": 30.0, "HISS": 33.0, "r²SCAN": 20.0}}, {"charge": 0, "net_spin_μB": 0, "structure_in_HSE06": "One Zn lies on a 4-fold site of Ga, with 4 O at 1.90 to 1.97 Å. One Zr lies on a 6-fold site of Ga, with 6 O at 1.95 to 2.23 Å. Those two atoms are 3.30 Å apart.", "relaxation_energy_eV": {"HSE06": 1.37, "DD-r²SCAN": 1.43, "HISS": 1.48, "r²SCAN": 0.88}, "phonon_energy_meV": {"HSE06": 38, "DD-r²SCAN": 39, "HISS": 39, "r²SCAN": 39}, "Huang_Rhys_factor": {"HSE06": 32.0, "DD-r²SCAN": 33.0, "HISS": 34.0, "r²SCAN": 19.0}}], "electron_capture": {"reaction": "Zn_Ga–Zr_Ga(+1) + e⁻ → Zn_Ga–Zr_Ga(0)", "centre": "attractive", "energy_released_eV": {"HSE06": 3.56, "DD-r²SCAN": 4.15, "HISS": 4.2, "r²SCAN": 3.01}, "Marcus's_barrier_eV": {"HSE06": 1.18, "DD-r²SCAN": 1.55, "HISS": 1.45, "r²SCAN": 1.56}, "emitted_light_eV": {"HSE06": 2.19, "DD-r²SCAN": 2.73, "HISS": 2.72, "r²SCAN": 2.13}, "its_width_at_0_K_eV": {"HSE06": 0.64, "DD-r²SCAN": 0.61, "HISS": 0.61, "r²SCAN": 0.58}, "absorbed_light_that_frees_the_carrier_eV": {"DD-r²SCAN": 5.34}, "doubts_on_the_cross_section": "The coupling along the line is very weak, as it is where symmetry forbids it, so other vibrations, or a band just past the edge, may carry the capture. An attractive centre often captures much faster through its hydrogen-like states.", "direct_multiphonon_cross_section_at_300_K_cm²": {"HSE06": 1.6e-23, "DD-r²SCAN": "under 1e-24", "HISS": "under 1e-24", "r²SCAN": 8.9e-24}, "in_HSE06": {"coupling_eV_per_u½Å": 0.0037, "coupling_taken_at": "Zn_Ga–Zr_Ga(+1)", "Sommerfeld_factor_at_300_K": 7.7, "coefficient_at_300_K_cm³_per_s": 3.6e-16, "cross_section_cm²": {"150 K": "under 1e-24", "450 K": 2.9e-22}, "its_activation_energy_near_300_K_eV": 0.17}}, "hole_capture": {"reaction": "Zn_Ga–Zr_Ga(0) + h⁺ → Zn_Ga–Zr_Ga(+1)", "centre": "neutral", "energy_released_eV": {"HSE06": 0.65, "DD-r²SCAN": 1.39, "HISS": 1.19, "r²SCAN": 0.01}, "barrier_rests_on_an_extended_curve_in": "HSE06, DD-r²SCAN and r²SCAN", "barrier_on_the_curves_eV": {"HSE06": 0.04, "DD-r²SCAN": 0.01, "HISS": 0.0}, "Marcus's_barrier_eV": {"HSE06": 0.06, "DD-r²SCAN": 0.0, "HISS": 0.01, "r²SCAN": 0.19}, "emitted_light_eV": {"DD-r²SCAN": 0.2}, "absorbed_light_that_frees_the_carrier_eV": {"HSE06": 2.02, "DD-r²SCAN": 2.82, "HISS": 2.67, "r²SCAN": 0.89}, "doubts_on_the_cross_section": "A value over 1.1e-14 cm² passes what s-wave scattering allows at 300 K, so it only shows that the capture is very fast.", "direct_multiphonon_cross_section_at_300_K_cm²": {"HSE06": 6e-15, "DD-r²SCAN": 2e-14, "HISS": 2.4e-14, "r²SCAN": 1.4e-17}, "its_range_among_the_hybrids_in_decades": 0.6, "in_HSE06": {"coupling_eV_per_u½Å": 0.029, "coupling_taken_at": "Zn_Ga–Zr_Ga(+1)", "Sommerfeld_factor_at_300_K": 1.0, "coefficient_at_300_K_cm³_per_s": 3.6e-08, "cross_section_cm²": {"150 K": 7.3e-15, "450 K": 5.4e-15}, "its_activation_energy_near_300_K_eV": -0.01}}, "agreement_between_methods": {"the_level_lies": {"in the gap's lower half": "HSE06, DD-r²SCAN, HISS and r²SCAN"}, "the_lower_barrier_on_the_curves_is": {"the hole's": "HSE06, DD-r²SCAN, HISS and r²SCAN"}, "the_electron's_capture_is": {"inverted": "HSE06, DD-r²SCAN, HISS and r²SCAN"}, "the_hole's_capture_is": {"not inverted": "HSE06, HISS and r²SCAN", "inverted": "DD-r²SCAN"}, "range_of_λ_among_the_hybrids_as_percent_of_its_mean": 15}, "atoms_in_HSE06": {"orbital_that_takes_the_carrier": "By Löwdin's projections at x = 0.5 and one k-point, which can make like atoms differ, it has 60% on O4 (mostly p) and 19% on O10 (mostly p), and 1% on the half of the atoms that is furthest from the defect.", "bonds_and_near_distances_that_change_most_Å_from_+1_to_0": ["O4–O10 2.38 → 2.82", "O4–Ga3 2.021 → 1.868", "Ga1–O4 1.904 → 1.802", "O4–Zn1 1.980 → 1.896", "O10–Ga2 2.028 → 1.950", "Ga3–O12 1.945 → 2.004", "O11–Ga3 2.057 → 2.107"], "columns": "atom | place at x = 0, in Å from the defect's middle | move to x = 1, in Å | moments at x = 0 and 1, in μB | Bader charges likewise", "nearest_atoms": ["Zn1 | 0.03 0.74 1.46 | 0.07 0.07 0.02 | 0.01 0.00 | 1.36 1.35", "Zr1 | -0.03 -0.74 -1.46 | -0.01 0.01 0.01 | 0.00 0.00 | 2.73 2.72", "O1 | -1.36 0.77 2.76 | 0.02 -0.01 0.00 | 0.00 0.00 | -1.33 -1.33", "O2 | 1.12 -0.82 1.58 | 0.00 0.00 -0.01 | 0.00 0.00 | -1.33 -1.34", "O3 | -0.39 0.89 -0.42 | -0.02 0.00 -0.01 | 0.01 0.00 | -1.31 -1.31", "O4 | 1.07 2.37 1.85 | 0.07 0.01 -0.18 | 0.66 0.00 | -0.89 -1.33", "O5 | -0.39 -2.38 -0.34 | 0.00 0.00 0.00 | 0.00 0.00 | -1.34 -1.35", "O6 | 2.00 -0.76 -1.22 | 0.00 0.00 0.00 | 0.00 0.00 | -1.35 -1.35", "O7 | -2.00 -0.76 -2.27 | 0.00 -0.01 0.01 | 0.00 0.00 | -1.37 -1.37", "O8 | 0.12 0.78 -3.03 | 0.00 0.00 0.00 | 0.00 0.00 | -1.37 -1.37", "O9 | 0.12 -2.30 -3.01 | 0.00 -0.01 0.01 | 0.00 0.00 | -1.37 -1.37", "Ga1 | 0.01 3.88 1.38 | 0.09 -0.07 -0.01 | 0.01 0.00 | 1.98 1.98", "O10 | 0.54 2.29 4.18 | -0.06 -0.01 0.24 | 0.24 0.00 | -1.20 -1.34", "Ga2 | -1.49 2.27 4.06 | 0.04 0.00 0.01 | 0.00 0.00 | 2.05 2.05", "O11 | 2.84 0.77 3.38 | -0.03 -0.02 0.01 | 0.00 0.00 | -1.34 -1.35", "Ga3 | 3.08 2.30 2.02 | -0.10 0.01 -0.05 | 0.01 0.00 | 2.05 2.05", "O12 | 4.92 2.29 2.67 | -0.05 0.00 0.00 | 0.00 0.00 | -1.35 -1.34"]}, "curves_in_HSE06": {"columns": "x | Q in u½Å | the cell's energy in eV above its own minimum, of Zn_Ga–Zr_Ga(+1) | of Zn_Ga–Zr_Ga(0). Brackets mark a point that the curve leaves out, as one charge's electrons are changing their state there or before it, and a dash one that wasn't obtained.", "points": ["-1.52 | -3.68 | 2.645 | (7.161)", "-1.17 | -2.84 | 1.439 | 5.487", "-0.81 | -1.95 | 0.628 | 3.722", "-0.42 | -1.02 | 0.160 | 2.233", "0.00 | 0.00 | 0.000 | 1.075", "0.25 | 0.61 | 0.050 | 0.597", "0.50 | 1.21 | 0.191 | 0.263", "0.75 | 1.82 | 0.404 | 0.065", "1.00 | 2.42 | (0.636) | 0.000", "1.37 | 3.31 | (0.882) | 0.138", "1.76 | 4.27 | – | 0.600", "2.17 | 5.25 | – | 1.401", "2.59 | 6.27 | – | 2.602"]}, "host_crystal": {"primitive_cell_Å": ["0.0000 3.0398 0.0000", "-1.3888 0.0000 5.6410", "6.1283 -1.5199 0.0022"], "supercell_matrix": [[-2, -2, -1], [-4, 1, 0], [1, -1, -2]], "nearest_image_Å": 12.6, "means_over_directions_in_r²SCAN": {"optical_permittivity": 3.78, "static_permittivity": 11.0, "mean_longitudinal_optical_phonon_meV": 80}, "masses_of_one_band_and_valley_in_HSE06": {"electron": {"density_of_states": 0.27, "harmonic_mean": 0.27}, "hole": {"density_of_states": 3.7, "harmonic_mean": 3.6}}}, "notes_on_the_results": {"notes_with_values_in_HSE06_unless_they_name_another_method": ["This Zn_Ga–Zr_Ga(0) lies 0.04 eV above the lowest that was found at that charge, which lies on site 2 of Ga's 2 kinds (6 O at a mean 2.00 Å in the crystal) and site 2 of Ga's 2 kinds (6 O at a mean 2.00 Å in the crystal). The level between the two charges' lowest states, which needs a change of site, is at 0.61 eV from the valence band's edge."]}, "run_times": ["HSE06 relaxation and search for lower electronic states in our DFT code, 3 runs (170 atoms): 23 to 32 s each on one H100.", "HSE06 in our DFT code: both charges' relaxations, the points of both curves, and the searches for lower electronic states (170 atoms): 205 s on one H100.", "HSE06 relaxation of the perfect supercell, and band edges in the primitive cell, in our DFT code (170 atoms): 19 s on one H200.", "HSE06 electron–phonon couplings with the band edges in our DFT code (170 atoms): 174 s on one H100.", "DD-r²SCAN in our DFT code: both charges' relaxations, the points of both curves, and the searches for lower electronic states (170 atoms): 299 s on one H100.", "DD-r²SCAN relaxation of the perfect supercell, and band edges in the primitive cell, in our DFT code (170 atoms): 17 s on one H200.", "HISS in our DFT code: both charges' relaxations, the points of both curves, and the searches for lower electronic states (170 atoms): 270 s on one H100.", "HISS relaxation of the perfect supercell, and band edges in the primitive cell, in our DFT code (170 atoms): 51 s on one H200.", "r²SCAN in our DFT code: both charges' relaxations, the points of both curves, and the searches for lower electronic states (170 atoms): 844 s on 32 vCPUs (Intel Xeon 6975P-C).", "r²SCAN relaxation of the perfect supercell, and band edges in the primitive cell, in our DFT code (170 atoms): 20 s on 32 vCPUs (AMD EPYC)."]}